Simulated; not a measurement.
{"formula": "Er6Zn23Ge", "space_group": "Fm-3m", "property": "Bader charges", "method": {"name": "r²SCAN, with Bader's analysis of the density", "program": "our DFT code", "known_error": "In our tests on ten compounds of lanthanides with 4f in the core, our DFT code's charge on the lanthanide was 0.03 to 0.08 e higher than VASP's, and no other element's differed by more."}, "notes": ["Sites are numbered by element in the order of the structure's list, and are given only where an element's atoms differ by 0.05 e or more.", "A Bader charge is not an oxidation state: in a salt it's usually smaller, and in an alloy it also counts how the atoms share the space.", "Our own script averages the atoms' charges, and gives any maximum of the density on a bond between two like atoms of a non-metal or metalloid to those atoms.", "Electrons between the atoms, as in an electride, count as an atom's unless the density has a maximum there.", "The remaining notes are on the crystal's structure and ground state.", "Er is calculated as trivalent, with its 4f electrons held in the core, so their moment and levels are left out. Its PAW file is pslibrary's, regenerated with an added f projector that was set by agreement with VASP."], "values": {"mean_charges_e": {"Er": 1.51, "Zn": -0.31, "Ge": -1.83}, "charges_of_unlike_sites_e": {"Zn1": -0.08, "Zn2": -0.4, "Zn3": -0.26, "Zn4": -0.33}, "mean_basin_volumes_Å3": {"Er": 16.2, "Zn": 16.4, "Ge": 26.9}}, "structure": {"cell": {"a": 12.607}, "sites": [["Er", "24e", 0.2826, 0, 0], ["Zn", "4a", 0, 0, 0], ["Zn", "24d", 0, 0.25, 0.25], ["Zn", "32f", 0.1262, 0.1262, 0.1262], ["Zn", "32f", 0.3301, 0.3301, 0.3301], ["Ge", "4b", 0.5, 0.5, 0.5]], "relaxed_in": "r²SCAN", "starting_structure": "a calculated one from the Materials Project"}, "ground_state": {"method": "r²SCAN", "program": "our DFT code", "energy_above_hull_meV_per_atom": 3, "magnetic_order_without_4f_moments": "none"}, "run_times": {"this_property": ["Our DFT code, r²SCAN single point with Bader charges (30 atoms, 6×6×6 k-mesh): 31 s on 16 vCPUs (AMD EPYC)."]}}